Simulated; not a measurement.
{"formula": "CsBi2Br7", "space_group": "P-1", "property": "Seebeck coefficient against doping and temperature", "of": {"carriers": "electrons"}, "method": {"name": "Boltzmann equation at a constant relaxation time, on HSE06's bands with spin–orbit coupling, as our own script fitted them to its levels and r²SCAN's", "program": "The DFT code and BoltzTraP2 26.3.1", "known_error": "In our only tests with gaps over 1 eV in r²SCAN, on three oxides and TiCoSb, whose gaps reach 2.2 eV, it fell short of all 14 measured coefficients, typically by a third."}, "notes": ["BoltzTraP2 interpolated the bands from 187 k-points that symmetry leaves distinct, and misses further points near the edges by about 1 meV.", "Each mass is that of one parabolic band with as many electrons and the same conductivity or Seebeck coefficient.", "The values without an axis are for grains of all orientations side by side. In so low a symmetry the axes are the conductivity's principal ones, which are found anew at each doping and temperature.", "While one sign of carrier conducts, the coefficient depends on how the relaxation time changes with energy, and not on its length. The second set of values has scattering in proportion to the density of states, which in doped crystals missed measurements by more, nearly always falling short, and sometimes had the wrong sign.", "The highest power factor is sought among the dopings of 10¹⁷ to 10²¹ per cm³ that give the coefficient the carriers' own sign, and leave the Fermi level within 0.5 eV of the gap.", "Doping only moves the Fermi level in the static crystal's bands, which is crude at 10²¹ per cm³. Phonon drag and polarons are left out, and whether the crystal can be so doped or so heated isn't calculated.", "The remaining notes are on the crystal's structure and ground state.", "Without spin–orbit coupling, the gap in r²SCAN+rVV10 of a compound of Pb, Bi or Po can be far wider than the real one, as it is in PbTe and Bi₂Te₃.", "With spin–orbit coupling a gap in r²SCAN+rVV10 is usually too narrow, so it needn't be nearer the real one than the gap without."], "values": {"net_doping_per_cm3": [1e+18, 1e+19, 1e+20, 1e+21], "seebeck_coefficient_microvolt_per_K": {"300 K": [-689, -490, -290, -77], "600 K": [-709, -510, -310, -93], "900 K": [-719, -521, -321, -107]}, "seebeck_coefficient_with_scattering_by_density_of_states_microvolt_per_K": {"300 K": [-706, -507, -310, -110], "600 K": [-734, -536, -336, -120], "900 K": [-741, -542, -343, -129]}, "seebeck_coefficient_by_axis_microvolt_per_K": {"best conducting": {"300 K": [-695, -497, -298, -92], "600 K": [-717, -519, -319, -100], "900 K": [-724, -525, -325, -110]}, "second": {"300 K": [-682, -484, -283, -55], "600 K": [-696, -497, -297, -77], "900 K": [-710, -511, -311, -99]}, "third": {"300 K": [-677, -478, -278, -59], "600 K": [-704, -506, -306, -97], "900 K": [-726, -527, -328, -124]}}, "conductivity_over_relaxation_time_1e18_per_ohm_m_s": {"300 K": [0.0075, 0.075, 0.74, 6.2], "600 K": [0.0058, 0.058, 0.57, 4.7], "900 K": [0.0047, 0.047, 0.46, 3.8]}, "conductivity_over_relaxation_time_by_axis_1e18_per_ohm_m_s": {"best conducting": {"300 K": [0.012, 0.12, 1.2, 11], "600 K": [0.01, 0.1, 0.99, 8.7], "900 K": [0.0083, 0.083, 0.82, 7.0]}, "second": {"300 K": [0.0085, 0.085, 0.83, 6.4], "600 K": [0.006, 0.06, 0.59, 4.4], "900 K": [0.0046, 0.046, 0.45, 3.4]}, "third": {"300 K": [0.002, 0.02, 0.2, 1.5], "600 K": [0.0014, 0.014, 0.14, 1.1], "900 K": [0.0012, 0.012, 0.11, 0.95]}}, "fermi_level_above_the_conduction_band_bottom_eV": {"300 K": [-0.16, -0.1, -0.04, 0.05], "600 K": [-0.35, -0.23, -0.11, 0.04], "900 K": [-0.55, -0.38, -0.19, 0.02]}, "conductivity_mass_in_electron_masses": {"300 K": [3.8, 3.8, 3.8, 4.5], "600 K": [4.9, 4.9, 4.9, 5.9], "900 K": [6.0, 6.0, 6.1, 7.4]}, "seebeck_mass_in_electron_masses": {"300 K": [4.5, 4.5, 4.4, 2.7], "600 K": [2.7, 2.6, 2.6, 1.6], "900 K": [1.9, 1.9, 1.9, 1.3]}, "highest_power_factor_over_relaxation_time_1e10_W_per_m_K2_s": {"300 K": 8.0, "600 K": 7.5, "900 K": 6.7}, "doping_at_that_power_factor_per_cm3": {"300 K": 3e+20, "600 K": 3e+20, "900 K": 4e+20}, "seebeck_coefficient_at_that_power_factor_microvolt_per_K": {"300 K": -192, "600 K": -200, "900 K": -200}, "gap_of_these_bands_eV": 2.82}, "structure": {"cell": {"a": 7.518, "b": 9.559, "c": 10.575, "alpha": 76.04, "beta": 83.9, "gamma": 76.41}, "sites": [["Cs", "2i", 0.1105, 0.1377, 0.1863], ["Bi", "2i", 0.1928, 0.2946, 0.5593], ["Bi", "2i", 0.3723, 0.6404, 0.1254], ["Br", "2i", -0.0054, 0.7655, 0.1735], ["Br", "2i", 0.1309, 0.6245, 0.5717], ["Br", "2i", 0.2299, 0.0118, 0.5526], ["Br", "2i", 0.2514, 0.4861, 0.9504], ["Br", "2i", 0.3666, 0.8794, 0.9295], ["Br", "2i", 0.3981, 0.3423, 0.3247], ["Br", "2i", 0.461, 0.7919, 0.2992]], "relaxed_in": "r²SCAN+rVV10", "starting_structure": "a calculated one from the Materials Project"}, "ground_state": {"method": "r²SCAN+rVV10", "program": "dft", "energy_above_hull_meV_per_atom": 0, "magnetic_order": "none"}, "notes_on_the_results": {"notes": ["The bands are r²SCAN's, corrected by a fit to HSE06's own levels at 48 k-points. Near the edges the fit misses a point that is left out of it by about 9 meV, on average.", "The bands have a gap of 2.82 eV, against a gap of 2.40 eV in r²SCAN with spin–orbit coupling.", "Within 0.3 eV of their bottom, the conduction bands have minima at a point near k = (0.25, 0.37, −0.22) (2 valleys), at the zone-boundary point k = (0, 0.5, 0) (one valley, 0.16 eV higher) and at the zone-boundary point k = (0.5, 0.5, 0.5) (one valley, 0.28 eV higher). Here k is in the reciprocal axes of the conventional cell. Near the valence band's top the fit misses one of HSE06's own levels by 41 meV. Valleys with a barrier of under 15 meV between them count as one."]}, "run_times": {"this_property": ["r²SCAN single point (20 atoms, 12 k-points): 11 s on 4 vCPUs (AMD EPYC).", "r²SCAN single point (20 atoms, 60 k-points): 16 s on 16 vCPUs (AMD EPYC).", "r²SCAN single point with band energies, 2 runs (20 atoms, 12 k-points): 14 s (bands at 36 k-points) and 19 s (bands at 65 k-points) on 16 vCPUs (AMD EPYC).", "r²SCAN+SOC single point with band energies, 6 runs (20 atoms, 12 k-points): from 28 s (bands at 6 k-points) to 3.1 min (bands at 57 k-points) on 16 vCPUs (Intel Xeon), summing to 9.8 min.", "Gaussian-process model of a hybrid's correction to the bands, 4 runs: 2 to 3 s each on 4 vCPUs (AMD EPYC), summing to 9 s.", "HSE06+SOC single point with band energies, 6 runs (20 atoms, 8 k-points, light settings): from 2.3 min (bands at 6 k-points) to 4.3 min (bands at 9 k-points) on 32 vCPUs (Intel Xeon), summing to 20 min.", "BoltzTraP2, band interpolation and Boltzmann transport (20 atoms, 20 bands, 187 irreducible k-points): 5 s on 4 vCPUs (AMD EPYC).", "BoltzTraP2, band interpolation and search for valleys (20 atoms, 20 bands, 187 irreducible k-points): 2 s on 4 vCPUs (AMD EPYC).", "Together these used 14 vCPU-hours."]}}